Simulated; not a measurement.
{"formula": "Ba2Au4Ge3Si", "space_group": "P-4m2", "property": "optical response and colour of a metal", "method": {"name": "r²SCAN", "program": "dft", "known_error": "In our tests on 21 metals, its reflectance near 633 nm missed the measured one by 4 percentage points in the median, but by 19 to 28 in copper, TiN and AuAl₂, and in an earlier test by 38 in VN."}, "notes": ["The spectrum is that of independent particles, without local fields or spin–orbit coupling. The free electrons' damping isn't calculated, but taken as 0.1 eV. The transitions between bands are smeared by 0.1 eV, and their lifetimes, which would smooth peaks and dips, are left out.", "A reflectance is a flat surface's at normal incidence, and the colour is that of its mirror reflection in daylight. They and ε are means over polarisations. The film is free-standing and has that mean ε, and the sunlight is AM1.5G. The sphere is far smaller than the wavelength, and a value for a range is a mean over photon energy.", "r²SCAN puts the filled d bands of Au too high, so any transitions from them begin too low, in a true metal by some tenths of an eV.", "The lowest plasmon is taken as the first energy at which ε₁ rises through zero with an ε₂ under 2, or under 5 if that zero is sharp. The strongest peak of energy loss can lie far higher. Over 8 eV ε₁ often grazes zero, so the plasmon can be many eV wide, and another zero could have counted. Its energy hasn't been tested against measurement."], "values": {"unscreened_plasma_energy_of_free_electrons_eV": 4.64, "least_unscreened_plasma_energy_over_polarisations_eV": 3.2, "polarisation_of_plasmon_and_onset": "across c", "lowest_plasmon_eV": 11.87, "interband_onset_eV": null, "reflectance_percent": {"450 nm": 48, "550 nm": 47, "633 nm": 52, "650 nm": 54}, "permittivity_at_633_nm": {"ε1": -3.3, "ε2": 13}, "interband_ε2": {"0.5 eV": 63, "0.75 eV": 34, "1 eV": 22, "1.25 eV": 18, "1.5 eV": 18, "2 eV": 12, "3 eV": 11, "5 eV": 6.5}, "plasmonic_quality_−ε1/ε2_at_633_nm": 0.26, "colour_CIELAB": {"L*": 75, "a*": 3, "b*": 1, "C*": 3}, "sunlight_absorbed_by_an_opaque_piece_percent": 41, "daylight_through_a_10_nm_film_percent": 34, "width_of_hyperbolic_range_eV": 0.0, "absorption_of_a_small_sphere_in_water_um2_per_um3": {"400 to 700 nm": 20, "700 to 1350 nm": 7.0}, "mean_interband_ε2_from_800_to_2500_nm": 27}, "structure": {"cell": {"a": 4.605, "c": 10.57}, "sites": [["Ba", "2g", 0, 0.5, 0.2511], ["Au", "1a", 0, 0, 0], ["Au", "1b", 0.5, 0.5, 0], ["Au", "2g", 0, 0.5, 0.6161], ["Ge", "1c", 0.5, 0.5, 0.5], ["Ge", "2g", 0, 0.5, 0.871], ["Si", "1d", 0, 0, 0.5]], "relaxed_in": "r²SCAN", "starting_structure": "a calculated one from the Alexandria database"}, "ground_state": {"method": "r²SCAN", "program": "dft", "energy_above_hull_meV_per_atom": 43, "magnetic_order": "none"}, "notes_on_the_results": {"notes": ["The free electrons' plasma energy is 4.64 eV (5.2 across c and 3.2 along c). The plasmon is given for light polarised across c, where the crystal conducts best. That polarisation's ε₁ first rises through zero at 4.59 eV, but with an ε₂ of 5.7 that is too damped to count as a plasmon. The lowest zero that is sharp, or has little loss, is the plasmon at 11.87 eV.", "For light polarised across c, the ε₂ of the transitions between bands is already over 1 at 0.3 eV, the lowest energy that is looked at, so no onset is given. A clear window, in which it stays under 1 just above the plasmon, is looked for only where the plasmon lies under 5 eV.", "At 633 nm, depending on the polarisation, it reflects 55% across c and 46% along c, a contrast of 9 points.", "The absorption of a small sphere of it in water has no strong, clear peak between 0.5 and 5 eV, but rises to 60 μm² per μm³ by 5 eV. The sphere's plasmon needs ε₁ near −3.5 and a small ε₂.", "From 2.39 eV to 3.46 eV, ε₁ is negative for one polarisation and positive for another, and that is the widest of several such stretches. But to count as hyperbolic it has to be larger in size than ε₂ in both, and no such range is 0.05 eV wide. Within that stretch it comes nearest at 2.78 eV, where ε is −3.2 + 12i across c and 2.8 + 11i along c."]}, "run_times": {"this_property": ["r²SCAN single point with independent-particle optics (10 atoms, 256 k-points, 128-point k-mesh for the optics, 147 bands, k·p interpolation between the k-points): 2.1 min on 4 vCPUs (Intel Xeon)."]}}